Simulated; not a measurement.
{"property": "formation energy and charge levels of a defect in a 2D semiconductor or insulator", "host": "monolayer GaSe (GaSe type)", "formula": "GaSe", "defect": "Cl on a site of Se", "symbol": "Cl_Se", "series": ["Atoms on a site of Se, in monolayer GaSe, with what is put in changing", "Monolayers with Cl on the site of an anion, with the host changing"], "method": "Plane-wave PAW DFT in our DFT code, on a free-standing monolayer that repeats only in its plane, with no symmetry and no vibrations. r²SCAN+rVV10 made 68 rough relaxations in a cell of 48 sites at one k-point, from different sites, remade bonds, random moves and net spins, and from the lowest neutral shapes among 120 relaxations in the learned potential PET-MAD and in another. r²SCAN+rVV10 relaxed the lowest few at each charge in the main cell of 144 sites at Γ, and HSE06, which has no dispersion here, relaxed the lowest few of those, and each charge's shape at the next. r²SCAN+rVV10 also tried HSE06's lowest. rev-vdW-DF2 relaxed only r²SCAN+rVV10's lowest, or failing that HSE06's. Each of these three functionals has its own lattice, which is held. Forces were brought under 0.025 eV/Å. The charges from −2 to +2 were tried. The screened hybrid is a single point on HSE06's structure. It is r²SCAN with a share of exact exchange that follows the sheet's calculated screening, from 13% at short range to 100% at long range. Spin–orbit coupling is only in the values that name it, which are single points with any moment along the normal. Each listed charge's lowest state in the main cell was tested by our DFT code's search for lower electronic states. A charged cell is corrected to a lone defect by our own form of the dielectric-slab correction (after Komsa and others, Phys. Rev. X 4, 031044), with r²SCAN+rVV10's static polarisabilities and the far atoms' potentials.", "lab_check_and_known_error": "This kind missed its lab check for levels, sites and ionisation energies, and passed it for the type of doping. The levels were measured by tunnelling in Mo and W dichalcogenides on substrates, while these sheets are free, and are themselves uncertain by 0.1 to 0.35 eV. With spin–orbit shifts added, HSE06's one-electron levels missed 21 measured depths by 0.30 eV on average (14% of the gap, against a mark of 10%), mostly by being shallower, and ordered 87% of clearly different pairs rightly. Its charge transition levels missed 12 by 0.29 eV (15%), the screened hybrid's by 0.27 (14%), and both ordered only 55% rightly. HSE06 had the measured type of doping in 24 of 26 cases, and the site, shape or spin in 10 of 14, some of them measured on thicker crystals, and two hosts' ionisation energies missed by 3% on average. Before doubtful measurements were set aside those were 25 of 29, 10 of 15 and, for three hosts, 6%. No formation energy was checked against a measurement. In r²SCAN+rVV10, and mostly in Mo and W dichalcogenides, a cell about twice as large moved formation energies and levels by 0.02 eV on average (under 1% of the mean energy or gap), though a shallow carrier's can move by 0.2. In that functional VASP repeated 49 formation energies to 0.02 eV on average (0.7% of their mean size), and 99 levels to under 0.01 eV (0.3% of the gap). In 59 cases from across this kind, a search with three times the starts found an HSE06 state that was over 0.1 eV lower (4% of a typical gap) at 10 of 195 charges, by up to 0.85 eV, though at none in a Mo or W dichalcogenide.", "definitions": "A defect counts as named while its guests stay near their sites and no other atom leaves its own by most of a bond. Other defects of the same atoms, such as swaps, weren't searched in full. Charge transition levels are thermodynamic, between the lowest shapes and spins found at each charge, and include the weakly screened energy of charging a sheet in vacuum. Of the band gaps, only the screened hybrid's and G₀W₀'s have that energy too, so a level just beyond another method's edge (a negative depth) can be inside a free sheet's gap. The screened hybrid's depths can be a few tenths of an eV too large, as its gap is mostly wider than G₀W₀'s and lacks spin–orbit coupling. A substrate or a dielectric would narrow the gap, and make donors and acceptors shallower. A carrier spreads over the cell if its mean weight on the outer half of the atoms is over 60% of that on all. A charge that is only such a carrier isn't counted, and a method that doesn't hold a charge has no value for its levels. A defect that is positive at mid-gap acts as a donor, and one that is negative as an acceptor, while a neutral one may still be a deep trap. There two charges are given where a level lies within 0.1 eV, and a neutral defect's spread carrier counts as given up. The screening length is 2π times the in-plane polarisability. One-electron levels are Kohn–Sham eigenvalues above that method's valence band, aligned by the far atoms with no charge correction. They're among the ten bands on either side of the last filled one, less those that spread over the cell. Without spin or spin–orbit coupling each holds two electrons. HSE06's solid reservoirs have r²SCAN+rVV10's cells, which are scaled to its own minimum unless they hold layers, chains or molecules. In a limit that is rich in one of the host's elements, the monolayer sets the other's, and no further compound is considered. A method in which the monolayer is unstable against its elements has no such limits. Heights count from the bent sheet, and nearest atoms are in Å from the defect's middle, with z along the normal. Moments are Hirshfeld's. A small v is a vacancy.", "notes": ["At the charge +2, r²SCAN+rVV10 didn't hold a further hole at the defect.", "In r²SCAN+rVV10 the level to the charge -2 lies well inside the conduction band, and isn't listed."], "host_values": {"lattice_constants_Å": {"HSE06": [3.776], "r²SCAN+rVV10": [3.751], "rev-vdW-DF2": [3.793]}, "bonds_in_HSE06_Å": {"Ga–Ga": [2.46], "Ga–Se": [2.47]}, "band_gap_eV": {"HSE06": 2.85, "screened hybrid": 3.74, "r²SCAN+rVV10": 2.59, "rev-vdW-DF2": 1.86, "r²SCAN+rVV10 with spin–orbit coupling": 2.57, "G₀W₀ from r²SCAN, on HSE06's structure": 3.68}, "valence_band_from_the_vacuum_eV": {"HSE06": -6.31, "screened hybrid": -6.79, "r²SCAN+rVV10": -6.08, "rev-vdW-DF2": -6.02, "r²SCAN+rVV10 with spin–orbit coupling": -6.06}, "static_screening_length_in_r²SCAN+rVV10_Å": 37.5, "carriers_trapped_by_the_perfect_sheet": {"about": "In the same cells and methods, the sheet with no defect was searched for a pair of holes or of electrons that traps itself, from joined atoms and broken bonds, and in HSE06 for a single carrier, from a few distortions. A positive depth means that they are lower trapped than in the band, and a negative one that the state is metastable. No barrier to trapping was calculated, and none of this was checked against a measurement.", "states": [{"carriers": "two electrons", "structure_in_HSE06": "One Ga lies 0.44 Å inwards and 0.91 Å sideways from a site of Ga, with 2 Ga at 2.42 and 2.65 Å and 2 Se at 2.49 Å. From it, that site's other neighbours are 1 Se at 3.48 Å. One Ga lies 0.45 Å inwards and 0.92 Å sideways from a site of Ga, with 2 Ga at 2.42 and 2.65 Å and 2 Se at 2.48 and 2.50 Å. From it, that site's other neighbours are 1 Se at 3.50 Å. Those two sites are 4.51 Å apart.", "transition": "(0/-2)", "below_the_conduction_band_eV": {"HSE06": -0.55, "screened hybrid": -0.11, "r²SCAN+rVV10": -0.57}}, {"carriers": "a hole", "structure_in_HSE06": "No bond is made or broken. The largest moment is 0.08 μB, on Se.", "transition": "(+1/0)", "above_the_valence_band_eV": {"HSE06": -0.27, "screened hybrid": 0.17}}, {"carriers": "two holes", "structure_in_HSE06": "Of the host's atoms, these have drawn apart: Ga–Ga from 2.46 to 4.26 Å.", "transition": "(+2/0)", "above_the_valence_band_eV": {"HSE06": -0.57, "screened hybrid": -0.21, "r²SCAN+rVV10": -0.91}}]}, "formation_energy_eV_per_formula_unit": {"HSE06": -1.42, "r²SCAN+rVV10": -1.26, "rev-vdW-DF2": -1.06}}, "formation_energy_when_neutral_eV": {"from Cl₂ gas and solid Se (P3_121)": {"HSE06": 1.12, "r²SCAN+rVV10": 0.84, "rev-vdW-DF2": 0.68}, "on the two limits": "They are lower bounds, since a guest's own compounds with the host's elements may form first, which can raise them by several eV.", "Ga-rich, with Cl from Cl₂ gas": {"HSE06": -0.3, "r²SCAN+rVV10": -0.42, "rev-vdW-DF2": -0.37}, "Se-rich, with Cl from Cl₂ gas": {"HSE06": 1.12, "r²SCAN+rVV10": 0.84, "rev-vdW-DF2": 0.68}}, "charge_with_the_Fermi_level_at_mid_gap": {"HSE06": "+1", "screened hybrid": "+1", "r²SCAN+rVV10": "+1", "rev-vdW-DF2": "+1"}, "charges_stable_within_the_gap": {"HSE06": [1, 0, -1], "screened hybrid": [1, 0, -1]}, "charge_transition_levels": [{"transition": "(+1/0)", "from_the_vacuum_eV": {"HSE06": -4.43, "screened hybrid": -4.5, "r²SCAN+rVV10": -4.46, "rev-vdW-DF2": -4.56, "r²SCAN+rVV10 with spin–orbit coupling": -4.46}, "above_the_valence_band_eV": {"HSE06": 1.88, "screened hybrid": 2.29, "r²SCAN+rVV10": 1.62, "rev-vdW-DF2": 1.45, "r²SCAN+rVV10 with spin–orbit coupling": 1.6}, "below_the_conduction_band_eV": {"HSE06": 0.97, "screened hybrid": 1.44, "r²SCAN+rVV10": 0.97, "rev-vdW-DF2": 0.41, "r²SCAN+rVV10 with spin–orbit coupling": 0.97}}, {"transition": "(0/-1)", "from_the_vacuum_eV": {"HSE06": -4.17, "screened hybrid": -4.16, "r²SCAN+rVV10": -4.2, "rev-vdW-DF2": -4.46, "r²SCAN+rVV10 with spin–orbit coupling": -4.2}, "above_the_valence_band_eV": {"HSE06": 2.14, "screened hybrid": 2.63, "r²SCAN+rVV10": 1.88, "rev-vdW-DF2": 1.56, "r²SCAN+rVV10 with spin–orbit coupling": 1.86}, "below_the_conduction_band_eV": {"HSE06": 0.7, "screened hybrid": 1.11, "r²SCAN+rVV10": 0.71, "rev-vdW-DF2": 0.3, "r²SCAN+rVV10 with spin–orbit coupling": 0.71}}], "agreement_of_the_methods": "HSE06, r²SCAN+rVV10 and rev-vdW-DF2 agree on the sign of the formation energy from the elements, and span 0.44 eV, or 39% of the largest. HSE06, screened hybrid, r²SCAN+rVV10 and rev-vdW-DF2 agree on its charge at mid-gap. From the vacuum, the 4 functionals' (+1/0) levels span 0.13 eV, or 5% of HSE06's gap. From the vacuum, the 4 functionals' (0/-1) levels span 0.30 eV, or 11% of HSE06's gap.", "states": [{"charge": 1, "method": "HSE06", "net_spin_μB": 0, "structure": "One Cl lies 0.30 Å inwards from a site of Se, with 3 Ga at 2.55 Å.", "Bader_charges_e": ["Cl -0.65"], "one_electron_levels_in_the_gap_eV": {"HSE06": ["2.60: empty, 61% on Ga, 32% on Se, 7% on Cl"], "r²SCAN+rVV10 with spin–orbit coupling": ["2.21 (×2): empty"]}, "charge_correction_eV": 0.73, "nearest_atoms": ["Cl 0.00 0.00 2.02", "Ga 2.06 1.19 1.10", "Ga 0.00 -2.38 1.11", "Ga -2.06 1.19 1.10", "Se 1.87 3.25 2.36", "Se 3.76 0.00 2.37", "Se -1.88 -3.25 2.37", "Se -3.76 0.00 2.37", "Se -1.88 3.25 2.37", "Se 1.88 -3.25 2.36"]}, {"charge": 0, "method": "HSE06", "net_spin_μB": 1, "structure": "One Cl lies 0.21 Å inwards and 0.18 Å sideways from a site of Se, with 2 Ga at 2.40 Å. From it, that site's other neighbours are 1 Ga at 3.49 Å.", "largest_moments_μB": ["Ga 0.30", "Ga 0.10", "Se 0.07", "Ga 0.06", "Ga 0.06"], "Bader_charges_e": ["Cl -0.64"], "one_electron_levels_in_the_gap_eV": {"HSE06": ["1.56: up, filled, 64% on Ga, 34% on Se", "2.54: down, empty, 63% on Ga, 36% on Se"], "r²SCAN+rVV10 with spin–orbit coupling": ["1.40: filled", "2.13: empty"]}, "nearest_atoms": ["Cl 0.00 0.00 2.13", "Ga 1.83 1.19 1.15", "Ga -0.12 -2.18 1.14", "Ga -2.82 1.63 0.88", "Se 1.75 -3.19 2.36", "Se 3.63 0.08 2.36", "Se 1.70 3.32 2.35", "Se -2.02 -3.14 2.35", "Se -2.04 3.38 2.42", "Se -3.94 0.08 2.42"], "next_states_found": [{"higher_by_eV": {"HSE06": 0.14}, "net_spin_μB": 1, "structure": "One Cl lies 0.15 Å outwards and 0.48 Å sideways from a site of Se, with 2 Ga at 2.41 Å. From it, that site's other neighbours are 1 Ga at 3.10 Å."}, {"higher_by_eV": {"HSE06": 0.31}, "net_spin_μB": 1, "structure": "One Cl lies 0.26 Å outwards and 0.39 Å sideways from a site of Se, with 1 Ga at 2.34 Å. From it, that site's other neighbours are 2 Ga at 2.79 Å."}]}, {"charge": -1, "method": "HSE06", "net_spin_μB": 0, "structure": "One Cl lies 0.87 Å outwards and 0.80 Å sideways from a site of Se, with 1 Ga at 2.25 Å. From it, that site's other neighbours are 2 Ga at 3.21 Å. Of the host's atoms, these have drawn together: Ga–Ga from 3.78 to 2.66 Å.", "Bader_charges_e": ["Cl -0.66"], "one_electron_levels_in_the_gap_eV": {"HSE06": ["0.04: filled, 64% on Se, 36% on Ga", "0.16: filled, 65% on Se, 35% on Ga", "0.90: filled, 58% on Ga, 35% on Se, 6% on Cl"], "r²SCAN+rVV10 with spin–orbit coupling": ["0.04 (×2): filled", "0.16 (×2): filled", "0.85 (×2): filled"]}, "charge_correction_eV": 0.75, "nearest_atoms": ["Cl -0.35 0.20 3.30", "Ga 2.05 0.35 1.17", "Ga 0.72 -1.95 1.17", "Ga -1.59 0.92 1.58", "Se -3.60 -0.18 2.45", "Se -1.65 3.21 2.45", "Se 2.13 2.77 2.31", "Se -1.33 -3.23 2.31", "Se 4.15 -0.28 2.35", "Se 2.32 -3.46 2.35"], "next_states_found": [{"higher_by_eV": {"HSE06": 0.25}, "net_spin_μB": 0, "structure": "One Ga lies 0.52 Å inwards and 1.24 Å sideways from a site of Ga, with 3 Ga at 2.44 and 2.88 (×2) Å and 2 Se at 2.58 Å. One Cl lies 0.17 Å inwards and 0.20 Å sideways from a site of Se, with 2 Ga at 2.38 Å. Those two sites are 2.47 Å apart."}]}], "lowest_neutral_shapes_of_the_search": [{"method": "r²SCAN+rVV10, roughly, in the small cell", "above_the_lowest_eV": 0.0, "net_spin_μB": 1, "structure": "One Cl lies 0.25 Å inwards and 0.12 Å sideways from a site of Se, with 2 Ga at 2.39 Å. From it, that site's other neighbours are 1 Ga at 3.41 Å."}, {"method": "r²SCAN+rVV10, roughly, in the small cell", "above_the_lowest_eV": 0.14, "net_spin_μB": 1, "structure": "One Cl lies 0.16 Å outwards and 0.45 Å sideways from a site of Se, with 2 Ga at 2.41 Å. From it, that site's other neighbours are 1 Ga at 3.05 Å."}], "run_times": ["r²SCAN+rVV10 single point in our DFT code (48 atoms): 17 s on 4 vCPUs (AMD EPYC).", "r²SCAN+rVV10 rough relaxations of the search, up to eight in turn, in our DFT code, 15 runs (48 atoms): 89 to 4,376 s each on 4 vCPUs (AMD EPYC, Intel Xeon).", "relaxations with a learned potential, and not DFT (48 atoms): 7 s on one shared H100.", "relaxations with the learned potential PET-MAD, and not DFT (48 atoms): 114 s on 16 vCPUs (AMD EPYC).", "r²SCAN+rVV10 single point in our DFT code, 5 runs (144 atoms): 64 to 202 s each on 16 vCPUs (AMD EPYC, Intel Xeon).", "r²SCAN+rVV10 relaxation in our DFT code, 10 runs (144 atoms): 114 to 1,032 s each on 16 vCPUs (AMD EPYC, Intel Xeon).", "HSE06 single point in our DFT code (144 atoms): 14 s on one H200.", "HSE06 relaxation in our DFT code, 8 runs (144 atoms): 13 to 35 s each on one H200.", "HSE06 search for a lower electronic state in our DFT code, 3 runs (144 atoms): 45 to 54 s each on one H200.", "r²SCAN+rVV10 search for a lower electronic state in our DFT code, 3 runs (144 atoms): 292 to 447 s each on 16 vCPUs (AMD EPYC).", "screened hybrid single point in our DFT code (144 atoms): 48 s on one H200.", "screened hybrid single point with a search for a lower electronic state in our DFT code, 3 runs (144 atoms): 66 to 140 s each on one H200.", "rev-vdW-DF2 single point in our DFT code (144 atoms): 47 s on 16 vCPUs (AMD EPYC).", "rev-vdW-DF2 relaxation with a search for a lower electronic state in our DFT code, 3 runs (144 atoms): 117 to 422 s each on 16 vCPUs (AMD EPYC).", "r²SCAN+rVV10 spin–orbit single point in our DFT code (144 atoms): 16 s on one H200.", "r²SCAN+rVV10 spin–orbit single point with a search for a lower electronic state in our DFT code, 3 runs (144 atoms): 21 to 44 s each on one H200."]}